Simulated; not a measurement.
{"formula": "BaAg2HfSe4", "space_group": "I222", "property": "Pockels effect", "method": {"name": "r²SCAN perturbation theory for χ⁽²⁾, the Raman tensors and the Born charges, and r²SCAN+rVV10 finite displacements for the vibrations at Γ, in a clamped cell at 0 K and at low optical frequency", "program": "The DFT code, with our own scripts for combining those by Veithen, Gonze and Ghosez's formula", "known_error": "In our tests on three crystals whose gaps in r²SCAN are under 1.5 eV, CdSe's r was 0.9 times the measured one, GaAs's 1.4 times, and CuCl's had the wrong sign."}, "notes": ["r is in Voigt's notation, with x, y and z along a, b and c. Symmetry gives the entries that aren't listed, and all change sign in the inverted crystal.", "Each largest value is over all polarisations of the light and directions of the field. The field's sense, which isn't given, is the one that makes r positive, and its parts' signs follow that.", "A field E changes the refractive index n by −n³rE/2.", "The values leave out spin–orbit coupling.", "The remaining notes are on the crystal's structure and ground state.", "r²SCAN+rVV10 puts Cu's and Ag's filled d levels too high, so such a compound's gap is typically 0.6 to 1.1 eV too narrow, and can close."], "structure": {"cell": {"a": 6.865, "b": 7.573, "c": 8.509}, "sites": [["Ag", "4i", 0, 0, 0.333], ["Ba", "2b", 0.5, 0, 0], ["Hf", "2d", 0, 0.5, 0], ["Se", "8k", 0.1996, 0.2998, 0.8271]], "relaxed_in": "r²SCAN+rVV10", "starting_structure": "a calculated one from the Alexandria database"}, "values": {"largest_r_pm_per_V": 5.58, "largest_n3r_pm_per_V": 99.5, "largest_n3r_over_the_permittivity_along_the_field_pm_per_V": 7.64, "of_the_largest_r": {"light_polarised": "at θ = 52° from z and φ = 39° from x", "field": "at θ = 61° from z and φ = 55° from x", "electrons_part_pm_per_V": 1.58, "ions_part_pm_per_V": 4.0, "clamped_permittivity_along_the_field": 13.6, "vibrations_that_give_most": [{"frequency_cm-1": 44, "part_pm_per_V": 0.97, "kinetic_energy": "81% on Ag"}, {"frequency_cm-1": 54, "part_pm_per_V": 0.91, "kinetic_energy": "45% on Ba and 38% on Se"}, {"frequency_cm-1": 45, "part_pm_per_V": 0.83, "kinetic_energy": "37% on Ag, 27% on Se, 25% on Ba and 10% on Hf"}]}, "of_the_largest_n3r_over_the_permittivity": {"light_polarised": "at θ = 57° from z and φ = 46° from x", "field": "at θ = 51° from z and φ = 36° from x", "refractive_index": 2.615, "r_pm_per_V": 5.41, "electrons_part_pm_per_V": 1.58, "ions_part_pm_per_V": 3.82, "clamped_permittivity_along_the_field": 12.6, "vibrations_that_give_most": [{"frequency_cm-1": 45, "part_pm_per_V": 1.13, "kinetic_energy": "37% on Ag, 27% on Se, 25% on Ba and 10% on Hf"}, {"frequency_cm-1": 33, "part_pm_per_V": 0.81, "kinetic_energy": "74% on Ag and 13% on Se"}]}, "r_pm_per_V": {"r52": -5.3, "r41": -4.59, "r63": -4.47}, "electrons_parts_pm_per_V": {"r52": -1.4, "r41": -1.44, "r63": -1.32}, "ions_parts_pm_per_V": {"r52": -3.9, "r41": -3.15, "r63": -3.15}, "refractive_indices_for_light_polarised": {"along a": 2.663, "along b": 2.625, "along c": 2.551}}, "ground_state": {"method": "r²SCAN+rVV10", "program": "dft", "energy_above_hull_meV_per_atom": 91, "magnetic_order": "none"}, "notes_on_the_results": {"notes": ["The electrons' response keeps r²SCAN's own gap, which is about 1.0 eV on its k-mesh, though a mesh can miss the band edges. The cell is clamped, as above its acoustic resonances, so the part that a piezoelectric strain adds is left out.", "The product n³r is largest for about the same light and field as r."]}, "run_times": {"this_property": ["r²SCAN DFPT Raman tensors and χ⁽²⁾ with their ground state (8 atoms, 4×4×4 k-mesh, 6×6×6 k-mesh for the density and further k-points of its own for the field's response): 5.6 min on 16 vCPUs (Intel Xeon).", "r²SCAN+rVV10 finite-difference Γ-point phonons with their ground state (8 atoms, 108 k-points): 50 s on 16 vCPUs (AMD EPYC).", "r²SCAN DFPT permittivity and Born charges with their ground state (8 atoms, 108 k-points, further k-points of its own for the field's response): 54 s on 16 vCPUs (AMD EPYC).", "Together these used 2.0 vCPU-hours."]}}